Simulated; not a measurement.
{"formula": "Rb2Zn2O3", "space_group": "C2/m", "property": "electric field gradients and quadrupole couplings", "method": {"name": "r²SCAN", "program": "dft", "known_error": "In our tests on 74 crystals, 83 quadrupole couplings of various elements lay typically 10% from the measured ones, and within 25% four times in five, though small ones can be far off."}, "notes": ["The gradients are for atoms at rest. Vzz is the tensor's principal value of largest size. A coupling is the size of eQVzz/h, for the isotope's tabulated quadrupole moment Q (Stone, IAEA, INDC(NDS)-0833, 2021). A site's number counts its element's sites in the structure's order.", "The remaining notes are on the crystal's structure and ground state.", "The gap of an oxide of Zn, Cd, In or tetravalent Sn in r²SCAN is often half the real one."], "caution": "The crystal's structure or ground state is in some doubt; see the notes after the results.", "structure": {"cell": {"a": 11.262, "b": 3.441, "c": 7.134, "beta": 123.92}, "sites": [["Rb", "4i", 0.4325, 0, 0.6532], ["Zn", "4i", 0.1907, 0, 0.0758], ["O", "2a", 0, 0, 0], ["O", "4i", 0.2009, 0, 0.7911]], "relaxed_in": "r²SCAN", "starting_structure": "a calculated one from the Alexandria database"}, "values": {"sites": {"Rb": {"Vzz_1e21_V_per_m2": -7.57, "asymmetry": 0.67, "isotope": "87Rb", "quadrupole_coupling_size_MHz": 24.4, "highest_NQR_line_MHz": 13.1}, "Zn": {"Vzz_1e21_V_per_m2": 6.38, "asymmetry": 0.43, "Vzz_axis": "at 88° to its shortest bond (to O)", "isotope": "67Zn", "quadrupole_coupling_size_MHz": 18.8, "highest_NQR_line_MHz": 5.46}, "O1": {"Vzz_1e21_V_per_m2": 10.7, "asymmetry": 0.23, "isotope": "17O", "quadrupole_coupling_size_MHz": 6.64, "highest_NQR_line_MHz": 1.97}, "O2": {"Vzz_1e21_V_per_m2": 3.99, "asymmetry": 0.68, "isotope": "17O", "quadrupole_coupling_size_MHz": 2.47, "highest_NQR_line_MHz": 0.689}}}, "ground_state": {"method": "r²SCAN", "program": "dft", "energy_above_hull_meV_per_atom": 12, "magnetic_order": "none"}, "notes_on_the_results": {"notes": ["The remaining notes are on the crystal's structure and ground state.", "Learned potentials relaxed some other structures of this formula and put them higher, and DFT didn't calculate them, so one may still be lower."]}, "run_times": {"this_property": ["r²SCAN single point with electric field gradients (7 atoms, 384 k-points): 16 s on 4 vCPUs (Intel Xeon)."]}}